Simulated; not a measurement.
{"formula": "Ba3Ca2Sb4", "space_group": "C2/m", "property": "electric field gradients and quadrupole couplings", "method": {"name": "r²SCAN+rVV10", "program": "dft", "known_error": "These runs use's own PAW data, which differ from the ground state's."}, "notes": ["The gradients are for atoms at rest. Vzz is the tensor's principal value of largest size. A coupling is the size of eQVzz/h, for the isotope's tabulated quadrupole moment Q (Stone, IAEA, INDC(NDS)-0833, 2021). A site's number counts its element's sites in the structure's order.", "Spin–orbit coupling is left out, which can move the gradients at and beside Sb. In our tests it moved some heavy elements' by next to nothing, and Bi's in Bi₂Se₃ by over half."], "caution": "Some of these results are doubtful; see the notes after them.", "values": {"sites": {"Ba1": {"Vzz_1e21_V_per_m2": 5.72, "asymmetry": 0.16, "isotope": "137Ba", "quadrupole_coupling_size_MHz": 32.6, "highest_NQR_line_MHz": 16.4}, "Ba2": {"Vzz_1e21_V_per_m2": 2.12, "asymmetry": 0.1, "isotope": "137Ba", "quadrupole_coupling_size_MHz": 12.1, "highest_NQR_line_MHz": 6.07}, "Ca": {"Vzz_1e21_V_per_m2": -1.79, "asymmetry": 0.6, "isotope": "43Ca", "quadrupole_coupling_size_MHz": 1.76, "highest_NQR_line_MHz": 0.363}, "Sb1": {"Vzz_1e21_V_per_m2": 9.01, "asymmetry": 0.15, "Vzz_axis": "at 62° to its shortest bond (to Ca)", "isotope": "121Sb", "quadrupole_coupling_size_MHz": 118, "highest_NQR_line_MHz": 35.3}, "Sb2": {"Vzz_1e21_V_per_m2": 45.1, "asymmetry": 0.01, "Vzz_axis": "along c (towards a neighbouring Sb)", "isotope": "121Sb", "quadrupole_coupling_size_MHz": 592, "highest_NQR_line_MHz": 178}}}, "structure": {"cell": {"a": 18.138, "b": 5.242, "c": 7.673, "beta": 109.14}, "sites": [["Ba", "2a", 0, 0, 0], ["Ba", "4i", 0.1378, 0, 0.5683], ["Ca", "4i", 0.3298, 0, -0.0023], ["Sb", "4i", 0.2133, 0, 0.2121], ["Sb", "4i", 0.4982, 0, 0.3127]], "relaxed_in": "r²SCAN+rVV10", "starting_structure": "a calculated one from the Alexandria database"}, "ground_state": {"method": "r²SCAN+rVV10", "program": "dft", "energy_above_hull_meV_per_atom": 69, "magnetic_order": "none"}, "notes_on_the_results": {"notes": ["By Löwdin's projections in the DFT code, Sb1's p orbital along the axis of Vzz holds 1.35 electrons, and the two across it 1.40 each on average; Sb2's p orbital along the axis of Vzz holds 0.94 electrons, and the two across it 1.45 each on average. These counts move charge from anions to cations, so they compare only between sites with like neighbours, and to about 0.03 electron. In our tests such counts followed large changes of a gradient, but not always those of about 10%.", "At Ba1, Ba2 and Ca, a coarser mesh of k-points may change the gradient by up to a quarter, or by 0.04 × 10²¹ V/m² where it is small.", "The remaining notes are on the crystal's structure and ground state.", "The ground state's bands, in r²SCAN+rVV10, touch or overlap only slightly, and that functional can close a real gap."]}, "run_times": {"this_property": ["r²SCAN+rVV10 single point with electric field gradients (9 atoms, 1,296 k-points): 1.9 min on 16 vCPUs (Intel Xeon).", "r²SCAN+rVV10 single point with electric field gradients on a coarser k-mesh as a check (9 atoms, 576 k-points): 2.1 min on 4 vCPUs (Intel Xeon).", "r²SCAN+rVV10 single point (9 atoms, 135 k-points): 14 s on 16 vCPUs (AMD EPYC).", "Together these used 43 vCPU-minutes."]}}